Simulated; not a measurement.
{"formula": "Ba2IrSi", "space_group": "P-3m1", "property": "Bader charges", "method": {"name": "r²SCAN, with Bader's analysis of the density", "program": "our DFT code", "known_error": "In our tests on over 100 crystals, our DFT code's and VASP's mean charges of an element differed by 0.01 e in the median, and by about 0.3 e at most, in perchlorates, where our DFT code's match a calculation with all the electrons."}, "notes": ["A Bader charge is not an oxidation state: in a salt it's usually smaller, and in an alloy it also counts how the atoms share the space.", "Our own script averages the atoms' charges, and gives any maximum of the density on a bond between two like atoms of a non-metal or metalloid to those atoms.", "Electrons between the atoms, as in an electride, count as an atom's unless the density has a maximum there.", "The values leave out spin–orbit coupling."], "structure": {"cell": {"a": 5.556, "c": 4.625}, "sites": [["Ba", "2d", "1/3", "2/3", 0.2252], ["Ir", "1a", 0, 0, 0], ["Si", "1b", 0, 0, 0.5]], "relaxed_in": "r²SCAN", "starting_structure": "a calculated one from the Alexandria database"}, "values": {"mean_charges_e": {"Ba": 1.16, "Ir": -2.13, "Si": -0.18}, "mean_basin_volumes_Å3": {"Ba": 30.2, "Ir": 37.1, "Si": 26.1}}, "ground_state": {"method": "r²SCAN", "program": "our DFT code", "energy_above_hull_meV_per_atom": 60, "magnetic_order": "none"}, "run_times": {"this_property": ["Our DFT code, r²SCAN single point with Bader charges (4 atoms, 2,058 k-points): 37 s on 4 vCPUs (Intel Xeon)."]}}